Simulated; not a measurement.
{"formula": "MgSb4Se7", "space_group": "C2/m", "property": "relaxed structure and formation energy", "method": {"name": "r²SCAN+rVV10", "program": "dft", "known_error": "On compounds with a large volume per atom in our tests, it missed measured formation enthalpies by 0.06 eV per atom and volumes by 1.7% on average. Its competing phases and elements may have used any of our builds. Put on one zero, their energies agreed within 0.13 meV per atom in nine of ten, but about one magnetic run in fifty ended in another state."}, "notes": ["A learned potential took the relaxation's first steps, and DFT finished it. No distortion of lower symmetry was looked for, except any that an order of spins or orbitals brings, so the crystal may be unstable against one.", "The values with spin–orbit coupling rest on a further run, with no atom moved. All the others leave it out.", "The hull is built from a list of measured and predicted phases of these elements, in the same method. Most of those were relaxed by a learned potential and then loosely by DFT, which in a few left the potential's cell as it was.", "A label such as Sb1 counts that element's sites, in the structure's order.", "The formation energy is relative to hcp Mg, rhombohedral Sb and trigonal Se.", "Without spin–orbit coupling, a narrow gap in r²SCAN+rVV10 of a compound of Sb, Te, Hg or Tl can be too wide as well as too narrow.", "With spin–orbit coupling a gap in r²SCAN+rVV10 is usually too narrow, so it needn't be nearer the real one than the gap without."], "caution": "Some of these results are doubtful; see the notes after them.", "structure": {"cell": {"a": 13.326, "b": 4.019, "c": 12.478, "beta": 105.13}, "sites": [["Mg", "2a", 0, 0, 0], ["Sb", "4i", 0.1251, 0, 0.4384], ["Sb", "4i", 0.3304, 0, 0.155], ["Se", "2d", 0, 0.5, 0.5], ["Se", "4i", 0.0262, 0, 0.7974], ["Se", "4i", 0.2599, 0, 0.6401], ["Se", "4i", 0.3503, 0, 0.9516]], "relaxed_in": "r²SCAN+rVV10", "before_relaxation": {"source": "a calculated one, made by putting other elements into a structure from the Materials Project or the Crystallography Open Database and relaxing it with the learned potential PET-OMat", "space_group": "C2/m", "cell": {"a": 13.556, "b": 4.074, "c": 12.785, "beta": 105.45}, "sites": [["Mg", "2a", 0, 0, 0], ["Sb", "4i", 0.1245, 0, 0.4405], ["Sb", "4i", 0.3313, 0, 0.1522], ["Se", "2d", 0, 0.5, 0.5], ["Se", "4i", 0.027, 0, 0.8008], ["Se", "4i", 0.263, 0, 0.6368], ["Se", "4i", 0.3496, 0, 0.9516]]}}, "values": {"formation_energy_eV_per_atom": -0.474, "energy_above_hull_meV_per_atom": 13, "cohesive_energy_eV_per_atom": 3.13, "band_gap_eV": 0.53, "gap_is_direct": true, "least_direct_gap_eV": 0.53, "density_g_per_cm3": 5.48, "volume_Å3_per_atom": 26.88, "magnetic_order": "none", "formation_energy_with_spin_orbit_eV_per_atom": -0.466, "band_gap_with_spin_orbit_eV": 0.41, "least_direct_gap_with_spin_orbit_eV": 0.41, "dimensions_of_bonding": 3, "is_polar": false, "nearest_neighbours_Å": {"Sb–Se": 2.62, "Mg–Se": 2.64}, "neighbours": {"Mg": "6 Se (2 at 2.64 and 4 at 2.78 Å) [MgSe₆ octahedron, angles 87 to 93°]", "Sb1": "6 Se at 2.68 to 3.10 Å [SbSe₆ octahedron, uneven bonds]", "Sb2": "5 Se (1 at 2.62, 2 at 2.73 and 2 at 3.15 Å) [2 more Se at 3.69 Å]", "Se1": "4 Sb at 2.84 Å", "Se2": "1 Mg at 2.64 Å and 3 Sb (2 at 2.73 and 1 at 3.10 Å)", "Se3": "3 Sb (1 at 2.68 and 2 at 2.85 Å)", "Se4": "3 Sb (1 at 2.62 and 2 at 3.15 Å) and 2 Mg at 2.78 Å"}, "shortest_distances_of_other_pairs_Å": {"Sb–Sb": 3.85, "Mg–Sb": 3.9}, "lowest_mixture_of_other_formulas": [{"formula": "Sb2Se3", "space_group": "Pnma", "share_of_atoms": 0.833, "formation_energy_eV_per_atom": -0.289, "structure_is_from": "the Materials Project"}, {"formula": "MgSe", "space_group": "Fm-3m", "share_of_atoms": 0.167, "formation_energy_eV_per_atom": -1.473, "structure_is_from": "the Materials Project"}], "energy_above_that_mixture_meV_per_atom": 13}, "notes_on_the_results": {"notes": ["With a gap as narrow as this crystal's, r²SCAN+rVV10 can put the wrong valley lowest, as it does in Ge.", "Through its 6 Se, Mg shares edges with 2 Mg and 6 Sb, and corners with 6 Sb. Through its 6 Se, Sb1 shares edges with 5 Sb, and corners with 1 Mg and 4 Sb (Sb–Se–Sb 117 to 180°). Through its 5 Se, Sb2 shares edges with 3 Mg and 4 Sb, and corners with 2 Mg and 2 Sb (Sb–Se–Sb 117°).", "Another structure of this formula, one from Alexandria in space group P-3m1, lies 11 meV per atom above the crystal.", "No moments survive from a start with parallel spins.", "The band gap is direct, at the zone-boundary point k = (1, 0, 0). Here k is in the reciprocal axes of the conventional cell."]}, "run_times": {"relaxation_and_ground_state": ["The learned potential PET-MAD, first guess at the structure, which DFT may not use (12 atoms): 15 s on 4 vCPUs (AMD EPYC).", "r²SCAN+rVV10 single point, 2 runs (12 atoms): 18 s (48 k-points) and 21 s (36 k-points, spin-polarised) on 4 vCPUs (AMD EPYC).", "r²SCAN+rVV10 relaxation, 2 runs (12 atoms): 18 s (80 k-points, 10 steps) and 19 s (120 k-points, 2 steps) on 16 vCPUs.", "r²SCAN+rVV10 single point with band energies, 3 runs (12 atoms, 80 k-points): from 8 s (bands at 15 k-points) to 18 s (bands at 139 k-points) on 16 vCPUs (AMD EPYC), summing to 36 s.", "r²SCAN+rVV10+SOC single point with band energies, 2 runs (12 atoms, 48 k-points): 17 s (bands at 11 k-points) and 17 s (with a search for the band edges over many further k-points) on 16 vCPUs (AMD EPYC).", "Together these used 32 vCPU-minutes."]}}